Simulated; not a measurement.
{"formula": "Nb2Mn", "space_group": "I4/mmm", "property": "electric field gradients and quadrupole couplings", "method": {"name": "r²SCAN", "program": "dft", "known_error": "In our tests on 74 crystals, 83 quadrupole couplings of various elements lay typically 10% from the measured ones, and within 25% four times in five, though small ones can be far off."}, "notes": ["The gradients are for atoms at rest. Vzz is the tensor's principal value of largest size. A coupling is the size of eQVzz/h, for the isotope's tabulated quadrupole moment Q (Stone, IAEA, INDC(NDS)-0833, 2021)."], "caution": "Some of these results are doubtful; see the notes after them.", "values": {"sites": {"Nb": {"Vzz_1e21_V_per_m2": 1.69, "asymmetry": 0.0, "Vzz_axis": "along c", "isotope": "93Nb", "quadrupole_coupling_size_MHz": 13.0, "highest_NQR_line_MHz": 2.17}, "Mn": {"Vzz_1e21_V_per_m2": -0.96, "asymmetry": 0.0, "isotope": "55Mn", "quadrupole_coupling_size_MHz": 7.68, "highest_NQR_line_MHz": 2.3}}}, "structure": {"cell": {"a": 3.107, "c": 9.688}, "sites": [["Nb", "4e", 0, 0, 0.3445], ["Mn", "2a", 0, 0, 0]], "relaxed_in": "r²SCAN", "starting_structure": "a calculated one from the Alexandria database"}, "ground_state": {"method": "r²SCAN", "program": "dft", "energy_above_hull_meV_per_atom": 82, "magnetic_order": "none"}, "notes_on_the_results": {"notes": ["By Löwdin's projections, Nb's d orbitals hold 4.33 electrons, and dxy + dx²−y² − (dxz + dyz)/2 − dz² is −0.01, with z along the axis of Vzz. These counts move charge from anions to cations, so they compare only between sites with like neighbours, and to about 0.03 electron. A positive imbalance makes Vzz more positive, but uneven p orbitals, which aren't counted, often outweigh it.", "At Mn, a coarser mesh of k-points may change the gradient by up to a quarter, or by 0.04 × 10²¹ V/m² where it is small."]}, "run_times": {"this_property": ["r²SCAN single point with electric field gradients (3 atoms, 21,952 k-points): 15 s on 16 vCPUs (AMD EPYC).", "r²SCAN single point with electric field gradients (3 atoms, 9,000 k-points): 21 s on 4 vCPUs (AMD EPYC).", "r²SCAN single point (3 atoms, 4,608 k-points): 9 s on 4 vCPUs (AMD EPYC).", "Together these used 6.0 vCPU-minutes."]}}